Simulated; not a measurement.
{"formula": "Fr3PaTe4", "space_group": "Cmmm", "property": "relaxed structure and formation energy", "method": {"name": "r²SCAN+rVV10", "program": "dft", "known_error": "On compounds of Pa to Cm in our tests, with or without rVV10, it missed over 50 measured formation enthalpies by 0.07 to 0.08 eV per atom and 147 volumes by 2.2% on average."}, "notes": ["A learned potential took the relaxation's first steps, and DFT finished it. No distortion of lower symmetry was looked for, except any that an order of spins or orbitals brings, so the crystal may be unstable against one.", "The values with spin–orbit coupling rest on a further run, with no atom moved. All the others leave it out. With Pa to Cm we haven't tested the coupling's effect on the formation energy against measurement, and it can differ much between functionals and between programs.", "The hull is built from a list of measured and predicted phases of these elements, in the same method. Most of those were relaxed by a learned potential and then loosely by DFT, which in a few left the potential's cell as it was.", "A label such as Fr1 counts that element's sites, in the structure's order.", "Our list of phases has no other structure of this formula, so none was compared.", "Nearly all the compounds of Fr from which the hull is built are copies of like elements' compounds, so a missing competing phase is likelier than usual.", "Few compounds of Pa have been made, so a missing competing phase is likelier than usual.", "Francium and protactinium have no stable isotopes, so this crystal is radioactive.", "Its two gaps alone don't show whether spin–orbit coupling has inverted the bands.", "Without spin–orbit coupling, a narrow gap in r²SCAN+rVV10 of a compound of Sb, Te, Hg or Tl can be too wide as well as too narrow.", "With spin–orbit coupling a gap in r²SCAN+rVV10 is usually too narrow, unless the bands are inverted, so it needn't be nearer the real one than the gap without."], "values": {"formation_energy_eV_per_atom": -1.133, "energy_above_hull_meV_per_atom": 26, "band_gap_eV": 0.78, "gap_is_direct": false, "least_direct_gap_eV": 0.88, "density_g_per_cm3": 6.05, "volume_Å3_per_atom": 48.42, "magnetic_order": "none", "formation_energy_with_spin_orbit_eV_per_atom": -1.148, "band_gap_with_spin_orbit_eV": 0.51, "least_direct_gap_with_spin_orbit_eV": 0.67, "dimensions_of_bonding": 3, "is_polar": false, "nearest_neighbours_Å": {"Pa–Te": 2.91, "Fr–Te": 3.71}, "neighbours": {"Fr1": "6 Te (4 at 4.18 and 2 at 4.56 Å) [FrTe₆ octahedron, angles 69 to 111°]", "Fr2": "6 Te (4 at 3.71 and 2 at 3.80 Å)", "Pa": "6 Te (2 at 2.91 and 4 at 3.12 Å) [PaTe₆ octahedron, angles 82 to 98°]", "Te1": "2 Pa at 3.12 Å (98° apart) and 4 Fr (2 at 3.80 and 2 at 4.18 Å)", "Te2": "1 Pa at 2.91 Å and 5 Fr (4 at 3.71 and 1 at 4.56 Å)"}, "lowest_mixture_of_other_formulas": [{"formula": "Fr2PaTe3", "space_group": "C2/m", "share_of_atoms": 0.75, "formation_energy_eV_per_atom": -1.202, "structure_is_by_analogy": true}, {"formula": "Fr2Te2", "space_group": "Pbam", "share_of_atoms": 0.25, "formation_energy_eV_per_atom": -1.03, "structure_is_by_analogy": true}], "energy_above_that_mixture_meV_per_atom": 26}, "structure": {"cell": {"a": 10.972, "b": 14.93, "c": 4.729}, "sites": [["Fr", "2a", 0, 0, 0], ["Fr", "4f", 0.25, 0.25, 0.5], ["Pa", "2b", 0.5, 0, 0], ["Te", "4h", 0.314, 0, 0.5], ["Te", "4i", 0, 0.3052, 0]], "relaxed_in": "r²SCAN+rVV10", "before_relaxation": {"source": "a guess, made by putting other elements into another crystal's structure, with its cell estimated from like compounds, by learned potentials and a fit to DFT's volumes", "space_group": "Cmmm", "cell": {"a": 10.901, "b": 15.234, "c": 4.881}, "sites": [["Fr", "2a", 0, 0, 0], ["Fr", "4f", 0.25, 0.25, 0.5], ["Pa", "2b", 0.5, 0, 0], ["Te", "4h", 0.3115, 0, 0.5], ["Te", "4i", 0, 0.3062, 0]]}}, "notes_on_the_results": {"notes": ["Through its 6 Te, Pa shares edges with 2 Pa. That count leaves out Fr.", "The formation energy is relative to bcc Fr (a calculated form, as the solid has never been made), tetragonal Pa and trigonal Te.", "The relaxed crystal is itself among the listed phases, one built by analogy with a form of Cs₃PaTe₄.", "No moments survive from a start with parallel spins.", "The band gap is indirect, from the zone-boundary point k = (0, 1, 0) to the zone-boundary point k = (0.5, 0.5, 0.5). The least direct gap lies at the zone-boundary point k = (0, 0, 0.5). Here k is in the reciprocal axes of the conventional cell."]}, "run_times": {"relaxation_and_ground_state": ["The learned potential PET-MAD, first guess at the structure, which DFT may not use (8 atoms): 12 s on 4 vCPUs (Intel Xeon).", "r²SCAN+rVV10 single point, 3 runs (8 atoms): from 28 s (32 k-points) to 91 s (128 k-points) on 4 vCPUs, summing to 3.2 min.", "r²SCAN+rVV10 relaxation, 2 runs (8 atoms): 26 s (120 k-points, 2 steps) and 1.7 min (54 k-points, 9 steps) on 16 vCPUs (Intel Xeon).", "r²SCAN+rVV10 single point with band energies (8 atoms, 72 k-points, bands at 73 k-points): 34 s on 16 vCPUs (Intel Xeon).", "r²SCAN+rVV10 single point with band energies (8 atoms, 72 k-points, bands at 27 k-points): 95 s on 4 vCPUs (Intel Xeon).", "r²SCAN+rVV10+SOC single point with band energies, 2 runs (8 atoms, 32 k-points): 60 s (bands at 11 k-points) and 9.1 min (with a search for the band edges over many further k-points) on 16 vCPUs (Intel Xeon).", "Together these used 3.7 vCPU-hours."]}}